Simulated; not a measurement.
{"formula": "Li3Ca2RuO6", "space_group": "C2/m", "property": "relaxed structure and formation energy", "method": {"name": "r²SCAN", "program": "dft", "known_error": "On oxides and halides in our tests, it missed measured formation enthalpies by 0.07 eV per atom and volumes by 1% on average. Its competing phases and elements may have used any of our builds. Put on one zero, their energies agreed within 0.13 meV per atom in nine of ten, but about one magnetic run in fifty ended in another state."}, "notes": ["A learned potential took the relaxation's first steps, and DFT finished it. No distortion of lower symmetry was looked for, except any that an order of spins or orbitals brings, so the crystal may be unstable against one.", "The hull is built from a list of measured and predicted phases of these elements, in the same method. Most of those were relaxed by a learned potential and then loosely by DFT, which in a few left the potential's cell as it was.", "In our tests the cohesive energies of 22 transition metals missed by 0.4 eV per atom on average, and a compound carries its elements' errors in proportion.", "A label such as Li1 counts that element's sites, in the structure's order.", "The formation energy is relative to bcc Li, fcc Ca, hcp Ru and O₂ molecules.", "Our list of phases has no other structure of this formula, so none was compared.", "Its gap is called direct or indirect in the zone of the magnetic cell, which is twice as large as the crystal's primitive cell and folds its bands.", "The calculation leaves out spin–orbit coupling, which is strong on Ru, and can change or remove the moments, and with them the order and any gap.", "r²SCAN can choose the wrong magnetic order, or give one to a crystal that really has none."], "caution": "Some of these results are doubtful; see the notes after them.", "values": {"formation_energy_eV_per_atom": -2.243, "energy_above_hull_meV_per_atom": 35, "cohesive_energy_eV_per_atom": 4.93, "band_gap_eV": 1.69, "gap_is_direct": false, "least_direct_gap_eV": 1.71, "density_g_per_cm3": 3.71, "volume_Å3_per_atom": 11.12, "magnetic_order": "antiferromagnetic", "kind_of_order_is_decided_in_this_method": true, "net_moment_μB_per_formula_unit": 0.0, "dimensions_of_bonding": 3, "is_polar": false, "nearest_neighbours_Å": {"Li–O": 1.98, "Ru–O": 1.98, "Ca–O": 2.31}, "neighbours": {"Li1": "6 O (4 at 2.22 and 2 at 2.33 Å) [LiO₆ octahedron, angles 78 to 102°]", "Li2": "4 O (2 at 1.98 and 2 at 2.05 Å) [LiO₄, with angles of 87, 98, 103 and 171°]", "Ca": "6 O (2 at 2.31, 2 at 2.32 and 2 at 2.35 Å) [CaO₆ octahedron, angles 73 to 100°]", "Ru": "6 O (4 at 1.98 and 2 at 1.99 Å) [RuO₆ octahedron]", "O1": "3 Li (2 at 1.98 and 1 at 2.33 Å), 1 Ru at 1.99 Å and 2 Ca at 2.32 Å", "O2": "1 Ru at 1.98 Å, 2 Li at 2.05 and 2.22 Å and 2 Ca at 2.31 and 2.35 Å"}, "shortest_distances_of_other_pairs_Å": {"Li–Li": 2.47, "Li–Ru": 2.86, "Li–Ca": 3.08, "Ca–Ca": 3.17, "Ca–Ru": 3.22}, "lowest_mixture_of_other_formulas": [{"formula": "Li3RuO4", "space_group": "P2/c", "share_of_atoms": 0.667, "formation_energy_eV_per_atom": -1.808, "structure_is_from": "the Materials Project"}, {"formula": "CaO", "space_group": "Fm-3m", "share_of_atoms": 0.333, "formation_energy_eV_per_atom": -3.219, "structure_is_from": "the Materials Project"}], "energy_above_that_mixture_meV_per_atom": 35}, "structure": {"cell": {"a": 5.482, "b": 9.935, "c": 5.162, "beta": 108.27}, "sites": [["Li", "2a", 0, 0, 0], ["Li", "4g", 0, 0.3759, 0], ["Ca", "4h", 0, 0.1699, 0.5], ["Ru", "2d", 0, 0.5, 0.5], ["O", "4i", 0.2713, 0, 0.7317], ["O", "8j", 0.2115, 0.3593, 0.738]], "relaxed_in": "r²SCAN", "before_relaxation": {"source": "a calculated one from the Alexandria database", "space_group": "C2/m", "cell": {"a": 5.535, "b": 10.022, "c": 5.24, "beta": 107.87}, "sites": [["Li", "2a", 0, 0, 0], ["Li", "4g", 0, 0.3751, 0], ["Ca", "4h", 0, 0.1695, 0.5], ["Ru", "2d", 0, 0.5, 0.5], ["O", "4i", 0.2688, 0, 0.732], ["O", "8j", 0.2115, 0.3585, 0.7371]]}}, "notes_on_the_results": {"notes": ["Through its 6 O, Li1 shares edges with 4 Li, 4 Ca and 2 Ru, and corners with 4 Ca and 2 Ru. Through its 4 O, Li2 shares edges with 3 Li and 2 Ru, and corners with 8 Ca. Through its 6 O, Ca shares edges with 2 Li, 3 Ca and 3 Ru, and corners with 10 Li. Through its 6 O, Ru shares edges with 6 Li and 6 Ca, and corners with 2 Li.", "Without a U, the gap in r²SCAN of a compound with moments on an open d shell can be several times too narrow."]}, "run_times": {"relaxation_and_ground_state": ["The learned potential PET-MAD, first guess at the structure, which DFT may not use (12 atoms): 8 s on 4 vCPUs (AMD EPYC).", "r²SCAN single point, 8 runs: from 6 s (12 atoms, 80 k-points, light settings) to 14 s (24 atoms, 40 k-points, spin-polarised, light settings) on 4 vCPUs (Intel Xeon), summing to 84 s.", "r²SCAN single point, 4 runs (spin-polarised): from 4 s (24 atoms, 48 k-points, light settings) to 14 s (24 atoms, 144 k-points) on 16 vCPUs, summing to 30 s.", "r²SCAN relaxation (12 atoms, 80 k-points, spin-polarised, 6 steps): 7 s on 16 vCPUs (Intel Xeon).", "r²SCAN single point with band energies, 3 runs (24 atoms, 144 k-points, spin-polarised): from 22 s (bands at 15 k-points) to 52 s (bands at 141 k-points) on 16 vCPUs (Intel Xeon), summing to 1.8 min.", "Together these used 45 vCPU-minutes."]}}